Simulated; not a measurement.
{"formula": "NiPt3", "space_group": "Pm-3m", "property": "phonon spectrum", "method": {"name": "harmonic phonons by finite displacements in r²SCAN", "program": "The DFT code for the forces and phonopy 4.13 for the interpolation, with our own scripts for the force constants and sums", "known_error": "Our tests against measurement had no spectrum whose electrons changed their state."}, "notes": ["The values leave out spin–orbit coupling.", "The remaining notes are on the crystal's structure and ground state.", "r²SCAN can give a metal moments that are too large, or that the real one lacks, and can choose the wrong order."], "caution": "Some of these results are doubtful; see the notes after them.", "structure": {"cell": {"a": 3.851}, "sites": [["Ni", "1a", 0, 0, 0], ["Pt", "3c", 0, 0.5, 0.5]], "relaxed_in": "r²SCAN", "starting_structure": "a calculated one from the Materials Project"}, "values": {"has_imaginary_modes": null, "highest_frequency_cm-1": null, "mean_frequency_cm-1": null, "zero_point_energy_meV_per_atom": null, "vibrational_entropy_J_per_K_mol_atoms": null, "isochoric_heat_capacity_J_per_K_mol_atoms": null}, "ground_state": {"method": "r²SCAN", "program": "dft", "energy_above_hull_meV_per_atom": 13, "magnetic_order": "antiferromagnetic"}, "notes_on_the_results": {"notes": ["The spectrum isn't settled, since shifts of the atoms by about 0.003 Å changed the energy or the moments by more than harmonic forces allow.", "So the following numbers, which the forces give all the same, don't count as values. They may be far off, and show neither that the crystal is stable nor that it would distort. They were found by frozen waves at 4 distinct wavevectors, interpolated by phonopy from a superlattice that is at least 7 Å across. The lowest mode is 136i cm⁻¹ at X.", "At Γ the optical modes are at 119 (×3), 163 (×3) and 206 (×3) cm⁻¹. The whole spectrum's top is 229 cm⁻¹.", "On the zone's boundary, where a wave doubles the cell, the lowest mode at each point is 136i cm⁻¹ at X, 131i cm⁻¹ at M and 74 cm⁻¹ at R.", "With every imaginary mode, which is 15.8% of all, taken as a real one of the same size, the sums over the zone give a mean frequency of 124 cm⁻¹, a zero-point energy of 23.1 meV per atom, and at 298 K an entropy of 42.8 and a heat capacity of 24.1 J/(K·mol of atoms).", "The remaining notes are on the crystal's structure and ground state.", "Another structure of this formula, one built by analogy with a form of CoPt₃, in space group R-3m, lies 10 meV per atom below the crystal."]}, "run_times": {"this_property": ["r²SCAN single point (8 atoms, 12×12×12 k-mesh, spin-polarised): 37 s on 4 vCPUs (AMD EPYC).", "r²SCAN single point, 6 runs (spin-polarised): from 4.5 min (8 atoms, 12×12×12 k-mesh) to 15 min (16 atoms, 864 k-points) on 16 vCPUs (AMD EPYC), summing to 53 min.", "phonopy, phonon spectrum and thermal properties from given force constants (4 atoms): 2 s on 4 vCPUs (AMD EPYC).", "Together these used 14 vCPU-hours."]}}